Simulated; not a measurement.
{"formula": "InSb", "space_group": "F-43m", "property": "a dopant's or impurity's charge states, levels and formation energy", "of": {"defect": "I on Sb's site"}, "series": ["Guests on Sb's site in InSb (F-43m)", "I on Sb's site in different crystals"], "results": {"r²SCAN+rVV10": {"method": {"name": "r²SCAN+rVV10 supercell at one k-point, searched from several starting structures in PBEsol, corrected for its size, and set against HSE06's band edges, with the energies of the states that are stable or nearly so from a larger supercell of 128 atoms at four k-points", "program": "VASP 6.6.1 for the supercells and the alignment of the band edges, and our DFT code for the host's permittivities, gap in HSE06 and competing phases, with our own scripts for the search, the relaxations and the size correction", "known_error": "As it's run here, against 16 measured levels of s and p elements on a site (12 in Si or Ge), this method was 0.09 eV off on average, or 7% of the gap (34% at worst), where guessing mid-gap is 31% off. That passed our mark. It gave no value for 2 more. For impurities of all sorts it missed our pass mark in Ge, since it lacked over a fifth of the levels and it often mistook the change from one guest to another: 29 levels were 24% of the gap off on average, and mostly too high. The tests of the method as it's run here weren't blind: the calculation, and our rules for which values count, were refined after results on those cases had been seen, though nothing was fitted to them. Formation energies were checked only for 8 interstitial 3d metals in Si, and were 0.43 eV (16%) from measured ones on average, and mostly too low.", "formation_energies": "They are VASP's, all lowered by 0.04 eV, which is our DFT code's difference from it on single points at a charge of +2, each with its own elements. That is because VASP's PAW files here are lighter."}, "values": {"host_band_gap_in_HSE06_eV": 0.36, "stable_charges": [2, 1, 0], "transition_levels": [{"charges": "+2/+1", "rests_on": "a hydrogen-like model with r²SCAN's band mass", "above_valence_band_eV": 0.35, "below_conduction_band_eV": 0.01, "kind": "shallow donor"}, {"charges": "+1/0", "rests_on": "a hydrogen-like model with r²SCAN's band mass", "above_valence_band_eV": 0.36, "below_conduction_band_eV": 0.0, "kind": "shallow donor"}], "formation_energy_with_fermi_level_at_valence_band_top_eV": {"+2": 0.37, "+1": 0.72, "0": 1.08}, "formation_energy_with_fermi_level_in_mid_gap_eV": 0.73, "growth_for_these_energies": {"favours_the_defect": "most", "chemical_potentials_from_elements_at_0_K_eV": {"I": -1.06, "Sb": -0.41}, "in_equilibrium_with": ["I₂ gas at 1000 K and 1 bar", "elemental In"]}}, "bader_charges": {"method": "Bader's partition of r²SCAN+rVV10's density in our DFT code, on VASP's structures and spins, in units of e. They are usually much smaller than formal charges.", "by_the_cell's_charge": {"+2": {"guest": -0.5, "atom_that_it_replaces": -0.53, "nearest_neighbours": [{"element": "In", "count": 4, "mean_charge": 0.6, "in_the_perfect_crystal": 0.53}]}}}, "second_code": {"method": "Our DFT code repeated the stable states in r²SCAN+rVV10 as single points on VASP's structures and spins, with its own PAW files and its own energies of the elements. It then searched each for a lower electronic state, with the spin free and the atoms held. The structures, the band edges, any change in a larger supercell and any hydrogen-like estimate are taken from the first calculation, so those aren't checked.", "formation_energy_from_the_elements_in_mid_gap": {"VASP_eV": 0.11, "dft_eV": 0.08, "difference_as_percent": -31.9}, "search_by_charge": {"+2": "It found no state more than 0.05 eV lower."}}}, "HSE06": {"method": {"name": "HSE06 supercell at one k-point, with the atoms relaxed from where r²SCAN+rVV10 left them after a search in PBEsol, and corrected for its size, with r²SCAN+rVV10's changes of energy in a larger supercell of 128 atoms at four k-points", "program": "Our DFT code, after the semilocal runs in VASP 6.6.1, with our own scripts for the search, the relaxations and the size correction", "known_error": "As it's run here, against 18 measured levels of s and p elements on a site (13 in Si or Ge), this method was 0.08 eV off on average, or 9% of the gap (36% at worst), and mostly too high, where guessing mid-gap is 32% off. That passed our mark. For impurities of all sorts it missed our pass mark in Ge, since it lacked over a fifth of the levels and it often mistook the change from one guest to another: 30 levels were 24% of the gap off on average, and mostly too high. The tests of the method as it's run here weren't blind: the calculation, and our rules for which values count, were refined after results on those cases had been seen, though nothing was fitted to them."}, "values": {"host_band_gap_eV": 0.36, "stable_charges": [2, 1, 0], "transition_levels": [{"charges": "+2/+1", "rests_on": "a hydrogen-like model with r²SCAN's band mass", "above_valence_band_eV": 0.36, "below_conduction_band_eV": 0.0, "kind": "shallow donor"}, {"charges": "+1/0", "rests_on": "a hydrogen-like model with r²SCAN's band mass", "above_valence_band_eV": 0.36, "below_conduction_band_eV": 0.0, "kind": "shallow donor"}]}, "second_code": {"method": "For a random sample, VASP repeated this study in HSE06 with its own PAW files, from the same structures of r²SCAN's, which it relaxed. It shares the host's gap, the step from the supercell's k-point to the valence-band top, the permittivity and r²SCAN's changes in a larger supercell. It tried only the spins that r²SCAN had, and made no search for a lower state.", "formation_energy_from_the_elements_in_mid_gap": {"dft_eV": 0.17, "VASP_eV": 0.12, "difference_as_percent": -29.5}, "result": "Neither code has a settled deep level."}}, "DD-RSH-CAM": {"method": {"name": "DD-RSH-CAM supercell at one k-point, with the atoms relaxed from where r²SCAN+rVV10 left them after a search in PBEsol, and corrected for its size, with r²SCAN+rVV10's changes of energy in a larger supercell of 128 atoms at four k-points", "program": "Our DFT code, after the semilocal runs in VASP 6.6.1, with our own scripts for the search, the relaxations and the size correction", "known_error": "As it's run here, against 16 measured levels of s and p elements on a site (13 in Si or Ge), this method was 0.10 eV off on average, or 10% of the gap (42% at worst), and mostly too high, where guessing mid-gap is 31% off. That passed our mark. It gave no value for 2 more. For impurities of all sorts it missed our pass mark in Ge, since it lacked over a fifth of the levels and it often mistook the change from one guest to another: 30 levels were 23% of the gap off on average, and mostly too high. The tests of the method as it's run here weren't blind: the calculation, and our rules for which values count, were refined after results on those cases had been seen, though nothing was fitted to them."}, "values": {"host_band_gap_eV": 0.44, "stable_charges": [2, 1, 0], "transition_levels": [{"charges": "+2/+1", "rests_on": "a hydrogen-like model with r²SCAN's band mass", "above_valence_band_eV": 0.44, "below_conduction_band_eV": 0.0, "kind": "shallow donor"}, {"charges": "+1/0", "rests_on": "a hydrogen-like model with r²SCAN's band mass", "above_valence_band_eV": 0.44, "below_conduction_band_eV": 0.0, "kind": "shallow donor"}]}, "second_code": {"method": "For a random sample, VASP repeated this study in DD-RSH-CAM with its own PAW files, from the same structures of r²SCAN's, which it relaxed. It shares the host's gap, the step from the supercell's k-point to the valence-band top, the permittivity and r²SCAN's changes in a larger supercell. It tried only the spins that r²SCAN had, and made no search for a lower state.", "result": "Neither code has a settled deep level."}}}, "agreement": "The functionals r²SCAN+rVV10, HSE06 and DD-RSH-CAM agree that this defect can turn positive (a donor level), and that it is stable at a charge of +2, +1 and 0. A level counts here however deep it is, and needn't dope the crystal. Of the levels that can be compared, (+2/+1) differs most: r²SCAN+rVV10, HSE06 and DD-RSH-CAM make it shallow by the same hydrogen-like model, and differ by 3% of the gap. These results aren't independent: the hybrids start from r²SCAN+rVV10's structures and spins, or from each other's, and try no other charge, and r²SCAN+rVV10 takes HSE06's band edges.", "formation_energy_from_the_elements_in_mid_gap": {"about": "The guest comes from its element at 0 K, and any atom that it replaces returns to its own, so no compound limits their chemical potentials. The Fermi level is in the middle of HSE06's gap, and each method has its own lowest charge there. The elements have r²SCAN's structures and magnetic orders in each method, but for weak moments and moves worth under 0.05 eV, and any change that r²SCAN found in a larger supercell is added in each. Unless it's noted otherwise, the r²SCAN and rev-vdW-DF2 values are VASP's, shifted by our DFT code's difference from it on single points in r²SCAN. The HSE06 value comes from the same code and supercells as its levels, with no dispersion forces. The rev-vdW-DF2 value comes from single points in VASP on r²SCAN's structures and spins, at each charge within 0.5 eV of the lowest in r²SCAN. HSE06's and rev-vdW-DF2's formation energies haven't been checked against measurements.", "r²SCAN+rVV10": {"program": "VASP, shifted towards our DFT code", "charge": 2, "energy_eV": 0.08}, "HSE06": {"program": "our DFT code", "charge": 2, "energy_eV": 0.17, "by_charge_with_fermi_level_at_valence_band_top_eV": {"+2": -0.19}}, "rev-vdW-DF2": {"program": "VASP, shifted towards our DFT code", "charge": 2, "energy_eV": 0.05}, "agreement": {"on_the_sign": "too near zero to tell", "spread_eV": 0.12, "spread_as_percent_of_the_mean_size": 120}}, "explaining_quantities": {"about": "These are for the first supercell, and the charges that came out stable, except those whose energy is only an estimate. Each functional relaxes from the last one's structure, and stops once it's predicted to gain under 8 meV more (16 in r²SCAN, after its first step), so distances may be a few hundredths of an Å off its own minimum, or still the last one's. One k-point can split bonds that should be equal, by as much as 6% for a soft centre in a narrow gap, and so a splitting of that size doesn't show a real distortion. A guest's move off its site may be false too. Orbitals are Kohn–Sham ones at the supercell's one k-point, which misses the band edges, and count from that functional's own valence-band top with no correction for the cell's charge, so they aren't transition levels. The nearest atoms needn't all be bonded.", "host_band_edges_on_r²SCAN+rVV10's_structure_with_the_mean_potentials_aligned": {"r²SCAN+rVV10": {"valence_band_top_eV": 0.0, "conduction_band_bottom_eV": 0.11}, "HSE06": {"valence_band_top_eV": -0.2, "conduction_band_bottom_eV": 0.16}}, "host_static_permittivity_in_HSE06_principal_values": [16.0, 16.0, 16.0], "r²SCAN+rVV10": {"moments_and_shares": "within VASP's atomic spheres", "nearest_atoms_of_the_replaced_atom_Å": {"In": [2.82, 2.82, 2.82, 2.82]}, "by_charge": {"+2": {"no_atom_moved_in_this_functional": true, "nearest_atoms_Å": {"In": [3.09, 3.1, 3.2, 3.21]}, "guest_off_its_site_Å": 0.07, "largest_move_of_a_host_atom_Å": 0.35, "the_cell's_moment_μB": 0, "highest_filled_orbital": {"eV": -0.23, "percent_on_the_guest": 1}, "lowest_empty_orbital": {"eV": 0.94, "percent_on_the_guest": 9}}}}, "HSE06": {"moments_and_shares": "Hirshfeld's and Voronoi's, in our DFT code", "nearest_atoms_of_the_replaced_atom_Å": {"In": [2.82, 2.82, 2.82, 2.82]}, "by_charge": {"+2": {"nearest_atoms_Å": {"In": [3.11, 3.12, 3.22, 3.23]}, "guest_off_its_site_Å": 0.05, "largest_move_of_a_host_atom_Å": 0.37, "the_cell's_moment_μB": 0, "highest_filled_orbital": {"eV": -0.29, "percent_on_the_guest": 1}, "lowest_empty_orbital": {"eV": 1.3, "percent_on_the_guest": 8}}}}, "DD-RSH-CAM": {"moments_and_shares": "Hirshfeld's and Voronoi's, in our DFT code", "nearest_atoms_of_the_replaced_atom_Å": {"In": [2.82, 2.82, 2.82, 2.82]}, "by_charge": {"+2": {"no_atom_moved_in_this_functional": true, "nearest_atoms_Å": {"In": [3.09, 3.1, 3.2, 3.21]}, "guest_off_its_site_Å": 0.07, "largest_move_of_a_host_atom_Å": 0.35, "the_cell's_moment_μB": 0, "highest_filled_orbital": {"eV": -0.27, "percent_on_the_guest": 1}, "lowest_empty_orbital": {"eV": 1.28, "percent_on_the_guest": 9}}}}}, "structure": {"host": {"relaxed_in": "r²SCAN+rVV10", "relaxed_by": "our DFT code", "cell": {"a": 6.521}, "sites": [["In", "4a", 0, 0, 0], ["Sb", "4c", 0.25, 0.25, 0.25]], "starting_structure": "a measured one from the Crystallography Open Database"}, "defect_in_r²SCAN+rVV10": {"supercell_vectors_Å": [[9.781, 0.0, -9.781], [0.0, 9.781, -9.781], [9.781, 9.781, 0.0]], "the_16_nearest_atoms_from_the_guest_by_charge_Å": {"+2": [["In", 1.81, -1.72, 1.81], ["In", -1.82, -1.73, -1.82], ["In", -1.81, 1.91, 1.82], ["In", 1.82, 1.92, -1.81], ["Sb", 0.05, -3.21, -3.28], ["Sb", -3.27, -3.21, 0.04], ["Sb", -0.04, -3.22, 3.27], ["Sb", 3.28, -3.22, -0.04], ["Sb", -3.28, 0.04, 3.28], ["Sb", 3.28, 0.04, -3.28], ["Sb", -3.29, 0.13, -3.29], ["Sb", 3.29, 0.12, 3.3], ["Sb", -3.29, 3.36, -0.07], ["Sb", 0.07, 3.36, 3.29], ["Sb", 3.3, 3.36, 0.07], ["Sb", -0.06, 3.36, -3.3]]}}}, "notes": {"on all the methods": ["Charges from +2 to −2 were calculated, in a supercell of 54 atoms whose images lie 13.8 Å apart. There, at one mean-value k-point, away from Γ, VASP relaxed 27 defect structures with PBEsol, and then, with r²SCAN+rVV10, the best at each charge that the defect held. A relaxation stops, often at its first step in the second functional, once it is predicted to gain under 4 meV more in the first or 8 meV in the second (16 after its first step), and that gain is counted. One that runs out of steps may have up to 50 meV left. The size correction (after Kumagai and Oba) uses a static permittivity of 16.0, from our DFT code's perturbation theory with HSE06. That permittivity may not be converged. Of the structures in PBEsol, 4 began from random distortions, at a charge of +2. Where PBEsol left other forms near the best there, the lowest few were relaxed in r²SCAN+rVV10 too. Last, two in PBEsol began from the best structure of a nearby charge. That stage found no clearly lower state that is counted.", "With so narrow a gap in r²SCAN the bands are far from parabolic, so the band mass is rough, and so is a shallow level's depth.", "Only the nearest neighbours are listed, so longer bonds may be left out.", "Every value leaves out spin–orbit coupling.", "The host was relaxed with its symmetry kept. On a coarser k-mesh that both codes took, VASP's gap with the supercell's PAW files differs from our DFT code's in HSE06 by +0.021 eV (+5.8%), and in DD-RSH-CAM by +0.098 eV (+22.5%). The conduction-band bottom is set by our DFT code's gap, so depths below it from VASP's cells would change by as much against VASP's own.", "DD-RSH-CAM's share of exact exchange comes from the electronic permittivity in HSE06, since r²SCAN nearly closes the gap, and wasn't made self-consistent. Fitted to the screening in the random-phase approximation on r²SCAN's bands, its inverse range is 1.12 Å⁻¹.", "Spin–orbit coupling closes the host's gap in r²SCAN, or nearly does, and may invert its bands, so that gap's change may understate how far the edges move.", "The search can still miss a lower structure. In 91 settled defects of a random sample, twelve further random starting structures at each charge that they held lowered the least energy at some Fermi level by over 0.1 eV in 11, in r²SCAN's first supercell. The median of those falls was 0.4 eV (17% of the gap), and the largest 1.9 eV. Counting unstable charges too, 27 of 424 states fell by over 0.1 eV. This record's values include no such further random structures.", "To scale any error here, 0.1 eV is 28% of this crystal's gap in HSE06. The tests and other runs of ours that the methods' notes cite mostly used earlier builds of the programs."], "on r²SCAN+rVV10": ["Aligned by the mean electrostatic potential, HSE06's valence-band top lies 0.20 eV below r²SCAN+rVV10's, and its conduction-band bottom 0.05 eV above r²SCAN+rVV10's, whose gap is 0.11 eV with the supercell's settings. Spin–orbit coupling is left out, and may narrow that gap by up to a few tenths of an eV. Unless it is said below, a deep level stays put while those edges move, so its depth changes by that edge's shift.", "With r²SCAN+rVV10, VASP also relaxed the states that are stable or nearly so in a larger supercell, of 128 atoms whose images lie 18.4 Å apart, and corrected them likewise. That changed their energies by −0.02 eV at +2. In that cell they and the perfect crystal were last relaxed with four k-points in place of one, which by itself changed their energies by up to 0.01 eV. The results include those changes, while the structures are the first cell's. Any other charge takes the change of the nearest one that was repeated. Counting from the valence-band top, the first cell alone gave (+2/+1) shallow, under 0.01 eV from the conduction-band bottom by a hydrogen-like model; (+1/0) shallow, under 0.01 eV from the conduction-band bottom by a hydrogen-like model.", "The level (+2/+1) is shallow: no deeper state of its electron was found by a search that began in PBEsol, and a hydrogen-like model with a calculated band mass of 0.045 free-electron masses binds it by under 0.01 eV. The level (+1/0) is shallow: no deeper state of its electron was found by a search that began in PBEsol, and a hydrogen-like model with a calculated band mass of 0.045 free-electron masses binds it by under 0.01 eV.", "At a charge of +2, it has 4 In at 3.09 to 3.21 Å, where Sb had 4 In at 2.82 Å.", "With the Fermi level at the valence-band top, the formation energy is 2.95 eV at a charge of −1 and 3.79 eV at −2. By these runs those charges are never stable, and in a larger cell the defect may not keep them.", "I₂ is taken as no richer than at 1000 K and 1 bar, and all else is at 0 K.", "The chemical potentials rest on energies at 0 K in r²SCAN+rVV10, by our DFT code, of the elements, the host and any competing phases, each relaxed within its symmetry and searched for lower magnetic states in small cells. Those phases were picked from lists of known and predicted crystals by earlier calculations and learned potentials' estimates, so one may have been missed. Unmeasured cells that seem to be only the host with a little of the guest weren't counted."], "on HSE06": ["Our DFT code then relaxed the perfect cell and five of the defect's structures in HSE06, on the same lattice but without dispersion forces. The perfect cell's atoms hardly moved. The valence-band top is the perfect cell's highest level, moved by HSE06's step from its k-point to the true top, and the gap of 0.4 eV is HSE06's by our DFT code. Spin–orbit coupling is left out, and may narrow that gap by up to a few tenths of an eV.", "At each structure's end our DFT code searched for a lower electronic state, with the net spin free. The atoms were held in that search, so it can miss a state that is lower only once they have moved. For the states that count it found none more than 0.03 eV lower.", "With r²SCAN+rVV10, VASP also relaxed the states that are stable or nearly so in a larger supercell, of 128 atoms whose images lie 18.4 Å apart, and corrected them likewise. That changed their energies by −0.02 eV at +2. In that cell they and the perfect crystal were last relaxed with four k-points in place of one, which by itself changed their energies by up to 0.01 eV. HSE06 wasn't run in that cell, and its energies at those charges are given the same changes. Any other charge takes the change of the nearest one that was repeated.", "As the Fermi level rises through the gap, the defect's charge goes from +2 to +1, then 0. (+2/+1) is shallow: no deeper state of its electron was found, and a hydrogen-like model with a calculated band mass of 0.045 free-electron masses binds it by under 0.01 eV. (+1/0) is shallow: no deeper state of its electron was found, and a hydrogen-like model with a calculated band mass of 0.045 free-electron masses binds it by under 0.01 eV. No negative state was found to be stable in the gap.", "Counting from the valence-band top, the study from r²SCAN+rVV10's energies, in the same gap, has (+2/+1) shallow, under 0.01 eV from the conduction-band bottom by a hydrogen-like model; (+1/0) shallow, under 0.01 eV from the conduction-band bottom by a hydrogen-like model.", "At a charge of +2, it has 4 In at 3.11 to 3.23 Å, where Sb had 4 In at 2.82 Å.", "The defect's own relaxation in HSE06 gained 0.01 eV at +2, 0.00 eV at +1, 0.01 eV at 0, 0.01 eV at −1 and 0.01 eV at −2.", "A shallow level's depth isn't the hybrid's own, since the model takes the mass and permittivity that the study in r²SCAN used."], "on DD-RSH-CAM": ["Our DFT code then relaxed the perfect cell and five of the defect's structures in DD-RSH-CAM, on the same lattice but without dispersion forces. The perfect cell's atoms hardly moved. The valence-band top is the perfect cell's highest level, moved by DD-RSH-CAM's step from its k-point to the true top, and the gap of 0.4 eV is DD-RSH-CAM's by our DFT code. Spin–orbit coupling is left out, and may narrow that gap by up to a few tenths of an eV. DD-RSH-CAM's share of exact exchange falls from 100% at short range to 7% at long range, which is the inverse of the crystal's electronic permittivity, and is half way between at 0.4 Å.", "At each structure's end our DFT code searched for a lower electronic state, with the net spin free. The atoms were held in that search, so it can miss a state that is lower only once they have moved. For the states that count it found none more than 0.03 eV lower.", "With r²SCAN+rVV10, VASP also relaxed the states that are stable or nearly so in a larger supercell, of 128 atoms whose images lie 18.4 Å apart, and corrected them likewise. That changed their energies by −0.02 eV at +2. In that cell they and the perfect crystal were last relaxed with four k-points in place of one, which by itself changed their energies by up to 0.01 eV. DD-RSH-CAM wasn't run in that cell, and its energies at those charges are given the same changes. Any other charge takes the change of the nearest one that was repeated.", "As the Fermi level rises through the gap, the defect's charge goes from +2 to +1, then 0. (+2/+1) is shallow: no deeper state of its electron was found, and a hydrogen-like model with a calculated band mass of 0.045 free-electron masses binds it by under 0.01 eV. (+1/0) is shallow: no deeper state of its electron was found, and a hydrogen-like model with a calculated band mass of 0.045 free-electron masses binds it by under 0.01 eV. No negative state was found to be stable in the gap (though the crossing (+2/−1) lies only 0.42 eV inside the conduction band).", "Counting from the valence-band top, the study from r²SCAN+rVV10's energies, in HSE06's gap of 0.4 eV, has (+2/+1) shallow, under 0.01 eV from the conduction-band bottom by a hydrogen-like model; (+1/0) shallow, under 0.01 eV from the conduction-band bottom by a hydrogen-like model.", "At a charge of +2, it has 4 In at 3.09 to 3.21 Å, where Sb had 4 In at 2.82 Å.", "The defect's own relaxation in DD-RSH-CAM gained 0.00 eV at +2, 0.00 eV at +1, 0.01 eV at 0, 0.01 eV at −1 and 0.01 eV at −2.", "A shallow level's depth isn't the hybrid's own, since the model takes the mass and permittivity that the study in r²SCAN used."]}, "run_times": ["HSE06 single point, with a search for lower states, in our DFT code (54 atoms): 195 s on 8 vCPUs (AMD EPYC).", "HSE06 relaxation, with a search for lower states, in our DFT code, 6 runs (54 atoms): 96 to 1,984 s each on 8 vCPUs (AMD EPYC, Intel Xeon).", "HSE06 band edges of the host in our DFT code (2 atoms): 6 s on 16 vCPUs (AMD EPYC).", "DD-RSH-CAM single point, with a search for lower states, in our DFT code (54 atoms): 255 s on 8 vCPUs (AMD EPYC).", "DD-RSH-CAM relaxation, with a search for lower states, in our DFT code, 6 runs (54 atoms): 141 to 2,439 s each on 8 vCPUs (AMD EPYC, Intel Xeon).", "DD-RSH-CAM band edges of the host in our DFT code (2 atoms): 6 s on 16 vCPUs (AMD EPYC).", "HSE06 single point of a reference in our DFT code, 2 runs (2 to 4 atoms): 17 to 18 s each on 8 vCPUs (AMD EPYC).", "r²SCAN+rVV10 single point, with a search for lower states, in our DFT code, 2 runs (54 atoms): 51 to 166 s each on 8 vCPUs (AMD EPYC, Intel Xeon).", "r²SCAN+rVV10 single point of a reference in our DFT code, 2 runs (2 to 4 atoms): 7 to 18 s each on 8 vCPUs (Intel Xeon)."]}